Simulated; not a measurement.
{"formula": "La6P2Te3Se", "space_group": "C2/m", "property": "orbital make-up of the electronic states", "method": {"name": "r²SCAN+rVV10, with Löwdin's projections of the states", "program": "our DFT code", "known_error": "In our tests on 61 crystals, our DFT code and VASP agreed within 0.05 eV on a centre and 1 point on a share nine times in ten, but another choice of orbitals often changes a share by 10 to 60% of itself, and typically moves a centre by 0.1 eV, or by 0.3 for an early metal's d and 0.7 for a metal's p."}, "notes": ["Our DFT code projects the states on free atoms' orbitals, made orthogonal by Löwdin's method, and our own script averages over energy, so counts and shares are approximate.", "A shell's centre is the mean energy of the middle 80% of its filled states, over all its element's atoms, and its marks are the means around their 10% and 90% points. Its count includes its share of the bonds, so a formally empty shell has one too.", "Energies are from the Fermi level, and states are counted down to −12 eV, or −17 for La 5d, P 3p, Te 5s, Te 5p and Se 4p. A shell may have gaps between its marks, so its centre is a mean and needn't be a level. Weight in a distant band can pull a mark far out, and the centre too.", "Densities of states are of both spins, and are converged to about 5%, except beside narrow peaks and in dips. Those at the Fermi level are averaged over about 0.1 eV, so beside a steep edge they take in its tail.", "The rest of the states lies in shells that aren't named, such as most elements' outer s, or in no orbital, as between the atoms. Most metals' empty p shells aren't projected on, so their neighbours' counts and shares take in part of that weight.", "The d shell of La is wide enough to take in part of the neighbours' states, so its weight in the filled states and at the Fermi level can be too high.", "The f shell of La is empty in the free atom, so its count is mixed in from other states, and its weight in the filled states and at the Fermi level depends much on the projection.", "These states are calculated without spin–orbit coupling, which would split Se 4p and Te 5p."], "structure": {"cell": {"a": 19.432, "b": 4.371, "c": 8.96, "beta": 105.01}, "sites": [["La", "4i", 0.1646, 0, 0.6086], ["La", "4i", 0.1749, 0, 0.0644], ["La", "4i", 0.4894, 0, 0.2577], ["P", "4i", 0.3331, 0, 0.1669], ["Te", "2a", 0, 0, 0], ["Te", "4i", 0.3361, 0, 0.6666], ["Se", "2c", 0, 0, 0.5]], "relaxed_in": "r²SCAN+rVV10", "starting_structure": "a calculated one from the Alexandria database"}, "values": {"filled_shells": {"La 5d": {"electrons_per_atom": 2.1, "centre_eV": null, "lower_mark_eV": null, "upper_mark_eV": -0.3}, "La 4f": {"electrons_per_atom": 0.2, "centre_eV": -2.32, "lower_mark_eV": -4.9, "upper_mark_eV": -0.2}, "P 3p": {"electrons_per_atom": 3.7, "centre_eV": -2.73, "lower_mark_eV": -3.6, "upper_mark_eV": -2.4}, "Te 5s": {"electrons_per_atom": 1.6, "centre_eV": -11.92, "lower_mark_eV": -12.1, "upper_mark_eV": -11.7}, "Te 5p": {"electrons_per_atom": 4.4, "centre_eV": -3.61, "lower_mark_eV": -4.6, "upper_mark_eV": -2.6}, "Se 4p": {"electrons_per_atom": 4.5, "centre_eV": -4.41, "lower_mark_eV": -5.0, "upper_mark_eV": -3.5}}, "states_at_the_fermi_level_per_eV_per_atom": 0.39, "mean_states_per_eV_per_atom_in_ranges_from_the_fermi_level": {"−1.5 to 0 eV": 0.22, "−0.3 to 0 eV": 0.4, "0 to 0.3 eV": 0.46, "0 to 1.5 eV": 0.98}, "shares_at_the_fermi_level_percent": {"La 5d": 75, "La 4f": 13, "Te 5p": 4, "P 3p": 2, "Se 4p": 1, "the rest": 5}, "states_at_the_fermi_level_per_eV_per_atom_of_its_element": {"La 5d": 0.59, "La 4f": 0.1, "P 3p": 0.057, "Te 5s": 0.002, "Te 5p": 0.065, "Se 4p": 0.034}}, "ground_state": {"method": "r²SCAN+rVV10", "program": "our DFT code", "energy_above_hull_meV_per_atom": 0, "magnetic_order": "none"}, "notes_on_the_results": {"notes": ["Part of La 5d lies far down, among the s bands, which pull its lower mark down to −8.3 eV, and can pull its centre too, which comes out at −3.01 eV, so neither is given as a value.", "Within 1.5 eV of the Fermi level the density of states, per eV and atom and averaged over about 0.1 eV, is highest (3.64) at the upper end of that range. Unaveraged, it is under 0.002, as in a gap or a very light band, from about −1.93 to −1.33 eV."]}, "run_times": {"this_property": ["Our DFT code, r²SCAN+rVV10 single point with density of states (12 atoms, 256 k-points, 2,048-point k-mesh for the density of states): 1.8 min on 16 vCPUs (AMD EPYC)."]}}